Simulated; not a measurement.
{"formula": "PdSeO4", "space_group": "C2/c", "property": "lattice thermal conductivity", "of": {"temperature_K": 300}, "method": {"name": "the phonons' Boltzmann equation with three-phonon, four-phonon and isotope scattering, and wave-like tunnelling between branches, on forces from r²SCAN", "program": "The DFT code, phono3py 4.13 and FourPhonon 1.3, with our own scripts for the force constants", "known_error": "In our test of r²SCAN near 300 K on 44 crystals that are bonded in three dimensions, it lay typically 13% above single crystals' measured values and 50% above polycrystals', and one in ten was off by a factor of 2."}, "notes": ["The crystal is taken as perfectly ordered, and any mixing of its elements on one kind of site, as in a solid solution, would usually lower the conductivity, and greatly if their masses differ widely.", "The conductivity is a mean over directions, for the perfect lattice as it is at 0 K, whether or not that survives to this temperature.", "The force constants were fitted to the forces in 118 randomly displaced supercells, with Born charges found by perturbation theory with r²SCAN.", "The strongest bonds set the cubic forces' share, which says little of a loosely held atom.", "The carriers' medians are weighted by the heat that each mode carries, and that of the free path needn't be the product of the other two. These medians follow whichever modes still carry the heat, so more scattering can raise them.", "The carriers' speed along a direction is only its part that way, and the figures that name no direction are of the mean.", "Branches are counted from the lowest at each wavevector.", "The phonons' mesh has 882 wavevectors, and a listed mode's share of the heat is that of all its equivalent wavevectors together. The modes nearest Γ also stand for the longer waves that the mesh misses, so their shares, and those of the lowest frequencies, depend on the mesh. The four-phonon rates are sampled at random, so the lifetime and share of a mode that is scattered mostly that way can be far off.", "Tunnelling between branches is in the conductivity, and is left out of the shares of the heat and of the medians.", "The grains' walls are taken to scatter every phonon. The values by axis within one grain have the bulk crystal's tunnelling.", "An element's sites are numbered in the order in which the structure lists them.", "Wavevectors q are in the reciprocal axes of the conventional cell.", "The remaining notes are on the crystal's structure and ground state.", "In our tests on compounds of Rh, Ir, Pd, Pt or Au with oxygen or a halogen, the gap in r²SCAN was typically 30 to 50% narrower than HSE06's, which may itself be too wide."], "caution": "The crystal's structure or ground state is in some doubt; see the notes after the results.", "values": {"conductivity_W_per_m_K": 5.0, "conductivity_by_axis_W_per_m_K": {"a": 6.8, "b": 2.0, "c": 6.5}, "principal_conductivities_W_per_m_K": [2.0, 5.3, 7.8], "isotopically_pure_conductivity_W_per_m_K": 5.0, "conductivity_in_100_nm_grains_W_per_m_K": 3.6, "conductivity_by_axis_within_one_100_nm_grain_W_per_m_K": {"a": 4.8, "b": 1.5, "c": 4.7}, "frequency_below_which_heat_is_carried_in_100_nm_grains_cm-1": {"50%": 67, "90%": 216}, "percent_of_heat_by_the_lowest_three_branches_in_100_nm_grains": 53, "lattice_thermal_diffusivity_mm2_per_s": 2.5, "isochoric_heat_capacity_MJ_per_m3_K": 1.97, "heat_carriers": {"median_free_path_nm": 25, "median_speed_km_per_s": 2.5, "median_lifetime_ps": 9.5, "percent_of_heat_capacity_that_carries_half_the_heat": 1.7}, "heat_carriers_along_the_best_direction": {"median_speed_km_per_s": 2.3, "median_lifetime_ps": 13, "percent_of_heat_capacity_that_carries_half_the_heat": 0.63}, "heat_carriers_along_the_worst_direction": {"median_speed_km_per_s": 1.3, "median_lifetime_ps": 9.4, "percent_of_heat_capacity_that_carries_half_the_heat": 0.86}, "frequency_below_which_heat_is_carried_cm-1": {"50%": 47, "90%": 196}, "percent_of_heat_by_frequency_cm-1": {"0 to 25": 25, "25 to 50": 29, "50 to 75": 10, "75 to 100": 7, "100 to 125": 7, "125 to 150": 6, "150 to 175": 4, "175 to 200": 2, "200 to 225": 3, "225 to 250": 2, "over 250": 4}, "percent_of_heat_by_branch": {"1": 19, "2": 21, "3": 26, "4": 4, "5": 5, "6": 4, "7 to 36": 22}, "modes_that_carry_the_most_heat": [{"branch": 3, "at": "q = (0, 0, 1/7)", "equivalent_wavevectors": 2, "frequency_cm-1": 24, "speed_km_per_s": 4.7, "lifetime_ps": 82, "percent_of_heat": 3.6}, {"branch": 3, "at": "q = (1/7, 0, 0)", "equivalent_wavevectors": 2, "frequency_cm-1": 24, "speed_km_per_s": 4.6, "lifetime_ps": 70, "percent_of_heat": 2.9}, {"branch": 3, "at": "q = (0, 1/9, 1/7)", "equivalent_wavevectors": 4, "frequency_cm-1": 28, "speed_km_per_s": 3.8, "lifetime_ps": 39, "percent_of_heat": 1.9}, {"branch": 2, "at": "q = (1/7, 1/9, 0)", "equivalent_wavevectors": 4, "frequency_cm-1": 20, "speed_km_per_s": 2.9, "lifetime_ps": 52, "percent_of_heat": 1.5}, {"branch": 3, "at": "q = (1/7, 1/9, −1/7)", "equivalent_wavevectors": 4, "frequency_cm-1": 43, "speed_km_per_s": 4.7, "lifetime_ps": 20, "percent_of_heat": 1.4}, {"branch": 1, "at": "q = (1/7, 1/9, 1/7)", "equivalent_wavevectors": 4, "frequency_cm-1": 9, "speed_km_per_s": 3.3, "lifetime_ps": 41, "percent_of_heat": 1.3}, {"branch": 3, "at": "q = (1/7, 0, −1/7)", "equivalent_wavevectors": 2, "frequency_cm-1": 41, "speed_km_per_s": 5.0, "lifetime_ps": 28, "percent_of_heat": 1.2}, {"branch": 3, "at": "q = (1/7, 1/9, 0)", "equivalent_wavevectors": 4, "frequency_cm-1": 30, "speed_km_per_s": 3.6, "lifetime_ps": 28, "percent_of_heat": 1.2}], "heat_capacity_weighted_anharmonic_linewidth_percent_of_frequency": 2.9, "that_linewidth_without_four_phonon_scattering_percent": 1.6, "cubic_forces_at_classical_thermal_displacements_percent_of_harmonic": 17, "four_phonon_percent_of_heat_carrying_phonons_scattering": 32, "tunnelling_percent_of_conductivity": 6}, "structure": {"cell": {"a": 7.961, "b": 5.883, "c": 7.925, "beta": 96.81}, "sites": [["Pd", "4c", 0.25, 0.25, 0], ["Se", "4e", 0, 0.0712, 0.25], ["O", "8f", 0.0186, 0.2311, 0.0799], ["O", "8f", 0.1766, 0.0809, 0.7827]], "relaxed_in": "r²SCAN", "starting_structure": "a calculated one from the Materials Project"}, "ground_state": {"method": "r²SCAN", "program": "dft", "energy_above_hull_meV_per_atom": 77, "magnetic_order": "none"}, "notes_on_the_results": {"notes": ["The direction of the lowest principal value lies along b.", "The conductivity would be 61% higher without four-phonon scattering, and 1% lower in the relaxation-time approximation.", "Our own correction for the longest sound waves, which phono3py's mesh samples poorly, gives 10% of the conductivity.", "Tunnelling isn't calculated again for the mean values without four-phonon scattering, with one isotope of each element and in grains, but is held at 0.31 W/(m K).", "By the fitted force constants, the lowest optical mode at Γ is 100 cm⁻¹, moving the atoms mostly along b, with 73% of its kinetic energy on Pd and 22% on O (13% on O1); and the lowest mode of the waves that double the cell, at q = (1/2, 1/2, 0), is 19 cm⁻¹, with 39% of its kinetic energy on Se, 37% on O (22% on O2 and 15% on O1) and 24% on Pd. Under 40 cm⁻¹ the fit can be off by tens of cm⁻¹, and can hide a weak instability.", "A separate calculation of its harmonic spectrum, by frozen waves, found no imaginary mode at its own wavevectors.", "The remaining notes are on the crystal's structure and ground state.", "Learned potentials relaxed some other structures of this formula and put them higher, and DFT didn't calculate them, so one may still be lower."]}, "run_times": {"this_property": ["Drawing of randomly displaced supercells: 2 s on 4 vCPUs (AMD EPYC).", "r²SCAN single point, 106 runs: from 7 s (48 atoms, 2×2×2 k-mesh) to 26 s (60 atoms, 18 k-points) on 16 vCPUs (AMD EPYC), summing to 24 min.", "r²SCAN single point, 16 runs (36 atoms): from 16 s (2×2×2 k-mesh) to 39 s (12 k-points) on 4 vCPUs (AMD EPYC), summing to 7.1 min.", "r²SCAN DFPT permittivity and Born charges with their ground state (12 atoms, 96 k-points, further k-points of its own for the field's response): 27 s on 16 vCPUs (AMD EPYC).", "phono3py and FourPhonon, phonon Boltzmann transport with three-phonon scattering and randomly sampled four-phonon processes, after a fit of force constants to given forces (12 atoms, 882 three-phonon q-points): 7.0 min on 16 vCPUs (Intel Xeon).", "Together these used 8.9 vCPU-hours."]}}